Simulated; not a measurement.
{"formula": "KAlCr2O8", "space_group": "P-3m1", "property": "spin–orbit splittings at the band edges", "method": {"name": "r²SCAN with spin–orbit coupling", "program": "dft", "known_error": "In our tests on 11 semiconductors with no atom heavier than tellurium, r²SCAN's split-off energies were typically 5% under the measured ones (in Carrier and Wei, arXiv:cond-mat/0403409), while its gaps are usually too narrow, and its spin splittings have had only one test against measurement (Sakano et al., arXiv:1205.3005)."}, "notes": ["The bands, and so the gap, were made self-consistent with spin–orbit coupling, with no atom moved.", "The crystal has an inversion, which with time reversal keeps every level twofold, so no band's spins are split.", "The remaining notes are on the crystal's structure and ground state.", "In a chromate or an alkali metal's vanadate, the gap in r²SCAN can be too wide, as four were by 15 to 23% in our tests."], "structure": {"cell": {"a": 5.314, "c": 7.139}, "sites": [["K", "1a", 0, 0, 0], ["Al", "1b", 0, 0, 0.5], ["Cr", "2d", "1/3", "2/3", 0.2688], ["O", "2d", "1/3", "2/3", 0.0453], ["O", "6i", 0.1635, 0.8365, 0.3424]], "relaxed_in": "r²SCAN", "starting_structure": "a guess, made by putting other elements into a known structure and scaling its cell"}, "values": {"r²SCAN_gap_without_the_coupling_eV": 2.58, "r²SCAN_gap_with_the_coupling_eV": 2.58, "valence_top_at": "Γ", "conduction_bottom_at": "Γ", "valence_spin_splitting_meV": 0, "valence_spin_splitting_coefficient_α_eV_Å": 0, "conduction_spin_splitting_meV": 0, "conduction_spin_splitting_coefficient_α_eV_Å": 0}, "ground_state": {"method": "r²SCAN", "program": "dft", "energy_above_hull_meV_per_atom": 0, "magnetic_order": "none"}, "notes_on_the_results": {"notes": ["Without the coupling, neither edge is a threefold level that lies clear of the other bands, so no split-off energy is given."]}, "run_times": {"this_property": ["r²SCAN+SOC single point with band energies (12 atoms, 72 k-points, with a search for the band edges over many further k-points): 8 s on 16 vCPUs (AMD EPYC)."]}}